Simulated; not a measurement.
{"formula": "Sr3CaO4", "space_group": "Cmmm", "property": "orbital make-up of the electronic states", "method": {"name": "r²SCAN, with Löwdin's projections of the states", "program": "our DFT code", "known_error": "In our tests on 61 crystals, our DFT code and VASP agreed within 0.05 eV on a centre and 1 point on a share nine times in ten, but another choice of orbitals often changes a share by 10 to 60% of itself, and typically moves a centre by 0.1 eV, or by 0.3 for an early metal's d and 0.7 for a metal's p."}, "notes": ["Our DFT code projects the states on free atoms' orbitals, made orthogonal by Löwdin's method, and our own script averages over energy, so counts and shares are approximate.", "A shell's centre is the mean energy of the middle 80% of its filled states, over all its element's atoms, and its marks are the means around their 10% and 90% points. Its count includes its share of the bonds, so a formally empty shell has one too.", "What a shell has below the lowest energy that is counted, as in the 2s bands of N, O and F, is left out, so its count can be short.", "Energies are from the valence-band top, and states are counted down to −12 eV. A shell may have gaps between its marks, so its centre is a mean and needn't be a level. Weight in a distant band can pull a mark far out, and the centre too.", "The shares of the highest filled and the lowest empty state are means over any states that are degenerate with them. Those within 0.3 eV can differ, since a flatter band nearby can outweigh that state.", "The rest of the states lies in shells that aren't named, such as most elements' outer s, or in no orbital, as between the atoms. Most metals' empty p shells aren't projected on, so their neighbours' counts and shares take in part of that weight.", "The empty d shells of Sr and Ca are projected on for the shares, and not for the counts.", "The d shells of Sr and Ca are wide enough to take in part of the neighbours' states, so their weight in the filled states can be too high.", "The remaining notes are on the crystal's structure and ground state.", "The gap in r²SCAN is typically 20 to 30% too narrow, by our tests."], "caution": "The crystal's structure or ground state is in some doubt; see the notes after the results.", "structure": {"cell": {"a": 7.181, "b": 10.146, "c": 3.587}, "sites": [["Sr", "2a", 0, 0, 0], ["Sr", "4f", 0.25, 0.25, 0.5], ["Ca", "2b", 0.5, 0, 0], ["O", "4h", 0.2589, 0, 0.5], ["O", "4i", 0, 0.2551, 0]], "relaxed_in": "r²SCAN", "starting_structure": "a calculated one from the Alexandria database"}, "values": {"filled_shells": {"O 2p": {"electrons_per_atom": 5.4, "centre_eV": -0.86, "lower_mark_eV": -1.6, "upper_mark_eV": -0.3}}, "shares_within_0.3_eV_of_the_valence_band_top_percent": {"O 2p": 91, "Sr 4d": 4, "Ca 3d": 1, "the rest": 4}, "shares_within_0.3_eV_of_the_conduction_band_bottom_percent": {"Sr 4d": 77, "Ca 3d": 21, "O 2p": 2, "the rest": 1}, "shares_of_the_highest_filled_state_percent": {"O 2p": 97, "the rest": 3}, "shares_of_the_lowest_empty_state_percent": {"Sr 4d": 79, "Ca 3d": 20, "O 2p": 1}}, "ground_state": {"method": "r²SCAN", "program": "our DFT code", "energy_above_hull_meV_per_atom": 27, "magnetic_order": "none"}, "notes_on_the_results": {"notes": ["The remaining notes are on the crystal's structure and ground state.", "Learned potentials relaxed some other structures of this formula and put them higher, and DFT didn't calculate them, so one may still be lower."]}, "run_times": {"this_property": ["Our DFT code, r²SCAN single point with density of states, 2 runs (8 atoms, 175 k-points, 1,600-point k-mesh for the density of states): 10 to 11 s each on 16 vCPUs (AMD EPYC).", "Of these, the runs added for the analysis of the shells (methods run: r²SCAN) used 2.7 vCPU-minutes.", "Of these, the runs added for the analysis of the band edges (methods run: r²SCAN) used 2.9 vCPU-minutes.", "A calculation may also rest on runs that weren't added for it."]}}